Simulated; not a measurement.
{"material": "amorphous B₀.₆Hf₀.₄O₁.₇ on monolayer MoTe₂", "family": "amorphous insulators on monolayer channels", "design": {"channel": "MoTe2", "host": "B", "guest": "Hf", "share": 0.4, "nitrogen": 0}, "what": "one periodic stack of amorphous B₀.₆Hf₀.₄O₁.₇ and monolayer MoTe₂, with two interfaces", "formula": "Hf24Mo12B36H8O106Te24", "method": "A stack is periodic, with one perfect trigonal prismatic sheet of 12 formula units between the two faces of a film of the insulator. The film was melted and quenched alone by the learned potential PET-MAD, with every mass set to 25 u, and four hydrogens on each face, which extra anions balance (two H₂O in an oxide). Restraints kept it within 21 Å, the anions apart, and each hydrogen on an anion near its face. That potential, with D3's dispersion, laid the sheet on the film and set the stack's height. Then r²SCAN+rVV10 relaxed its atoms for up to about eight steps at Γ, and r²SCAN at one other k-point lined up the sheet and the film's middle by the potentials at their atoms. The insulator's edges are medians over 6 cells of the glass alone, which PET-MAD quenched and r²SCAN relaxed. They are from PBE0 with 1/ε∞ of exact exchange, in one snapshot of PET-MAD's zero-point and 300 K vibrations. The sheet is cut from the 2H crystal, as r²SCAN+rVV10 relaxes that. Its edges are the free sheet's in HSE06, each moved as spin–orbit coupling moves r²SCAN's. The code is our DFT code, but for the crystal, the spin–orbit shifts and the glass's ε∞, which are VASP's.", "check_against_measurements": {"summary": "This method failed its check, against 20 barriers for holes by photoemission on MoS₂ and WS₂ of one or more layers. A change of insulator was 1.31 eV off (root mean square), where 0.5 was allowed and predicting no change gives 1.28. The values were 1.0 eV off, and the worst, one each of TiO₂ and ZnO, 2.5 eV. Three changes of channel on silica were 0.95 eV off, against 0.57. Six conduction edges by internal photoemission were from 0.4 eV too low to 1.4 eV too high. These figures are from before hydrogen was tethered to the anions in the melt. The channel's gap, which the barrier for electrons subtracts, is unchecked, as are the density, the permittivity and the bonds.", "properties": {}}, "caveats": ["The barriers rest on the dipoles of the film's faces, which the potential and the assumed amount of hydrogen set, and the standard errors leave that out. The potential feels no long-range field, and nothing keeps a film unpolarised. So a stack's barriers are for the film's middle, between faces whose own can differ by 2 eV. An insulator that is grown on a sheet may meet it quite differently, and its screening of the sheet's gap isn't included.", "A stack has a gap if r²SCAN gives it over 0.3 eV at its one k-point. The others are averaged in, and the mean is unsound if they are the majority.", "By our own rule, a cell is partly crystallised if its cations' strongest Bragg peak is over half a perfect crystal's. Glassy ones have 0.15 to 0.4 of it, and some lie between.", "The hybrid's gaps of these glasses can miss those of real films by about 2 eV either way. Silica's is 9.9 eV against a measured 8.9 (Afanas'ev and Stesmans, 2000).", "The quick quench leaves defects in some films, such as molecules of water, or silicon with under four anions."], "this_stack": {"electron_barrier_ev": 1.924, "hole_barrier_ev": 4.59, "r2scan_gap_at_one_k_point_ev": 1.527}, "mean_of_all_stacks": {"electron_barrier_ev": 2.137, "hole_barrier_ev": 4.378, "percent_with_a_gap": 100.0}, "partly_crystallised": false, "strongest_bragg_peak_of_the_cations": 0.148, "closest_pair_across_without_hydrogen": {"atoms": "Te–O", "angstrom": 3.06}, "hydrogens_on_no_anion": 0, "oxygens_with_two_or_more_hydrogens": 1, "quench_ps": 15.0, "structure_from_learned_potential": {"lattice_angstrom": [[12.271, 0.0, 0.0], [-6.135, 10.627, 0.0], [0.0, 0.0, 26.369]], "sites_fractional": [["Mo", 0.1473, 0.6606, 0.058], ["Te", 0.8138, 0.3293, 0.9888], ["Te", 0.815, 0.3287, 0.1254], ["Mo", 0.3155, 0.9964, 0.058], ["Te", 0.982, 0.6628, 0.99], ["Te", 0.9815, 0.6617, 0.1263], ["Mo", 0.1481, 0.1632, 0.0577], ["Te", 0.8172, 0.8301, 0.9894], ["Te", 0.8141, 0.8287, 0.1258], ["Mo", 0.3144, 0.4959, 0.0556], ["Te", 0.9819, 0.1616, 0.9885], ["Te", 0.9809, 0.163, 0.1254], ["Mo", 0.483, 0.8314, 0.0564], ["Te", 0.1467, 0.4955, 0.9881], ["Te", 0.147, 0.4921, 0.124], ["Mo", 0.4821, 0.3292, 0.0573], ["Te", 0.1487, 0.996, 0.9902], ["Te", 0.1489, 0.9971, 0.1262], ["Mo", 0.6491, 0.6631, 0.0566], ["Te", 0.3148, 0.3275, 0.9887], ["Te", 0.3163, 0.3322, 0.1251], ["Mo", 0.8157, 0.9963, 0.0575], ["Te", 0.4827, 0.6639, 0.9882], ["Te", 0.4809, 0.6645, 0.1226], ["Mo", 0.6483, 0.1626, 0.0572], ["Te", 0.3129, 0.8273, 0.9909], ["Te", 0.316, 0.8289, 0.1256], ["Mo", 0.8149, 0.4958, 0.0576], ["Te", 0.481, 0.1614, 0.9888], ["Te", 0.483, 0.1633, 0.1256], ["Mo", 0.9824, 0.8297, 0.0583], ["Te", 0.6485, 0.495, 0.9891], ["Te", 0.6486, 0.4968, 0.1254], ["Mo", 0.9803, 0.3278, 0.0563], ["Te", 0.6507, 0.9977, 0.9888], ["Te", 0.6486, 0.9961, 0.1255], ["Hf", 0.959, 0.5684, 0.7212], ["B", 0.5753, 0.7645, 0.4726], ["Hf", 0.7914, 0.7279, 0.4368], ["Hf", 0.0275, 0.5254, 0.5949], ["O", 0.4946, 0.2802, 0.8343], ["O", 0.9424, 0.2626, 0.6749], ["B", 0.6887, 0.1602, 0.8055], ["O", 0.7346, 0.114, 0.3513], ["O", 0.2585, 0.4166, 0.3701], ["O", 0.465, 0.6744, 0.3346], ["O", 0.6603, 0.799, 0.7942], ["O", 0.4784, 0.5207, 0.7934], ["O", 0.4928, 0.7704, 0.2549], ["O", 0.2148, 0.6651, 0.6095], ["O", 0.8114, 0.8722, 0.7266], ["O", 0.7796, 0.1333, 0.8207], ["B", 0.9915, 0.4706, 0.3067], ["Hf", 0.7236, 0.9853, 0.6601], ["O", 0.4734, 0.933, 0.8871], ["O", 0.2537, 0.9468, 0.8022], ["O", 0.9669, 0.8301, 0.6988], ["B", 0.9749, 0.3701, 0.6991], ["B", 0.3502, 0.8787, 0.8723], ["O", 0.2815, 0.1342, 0.7635], ["B", 0.7433, 0.3295, 0.5696], ["O", 0.3033, 0.7764, 0.6827], ["O", 0.0667, 0.166, 0.5789], ["O", 0.1515, 0.7378, 0.2634], ["Hf", 0.3644, 0.9775, 0.5382], ["O", 0.5145, 0.5962, 0.2283], ["O", 0.0839, 0.8238, 0.4683], ["B", 0.445, 0.2399, 0.3716], ["B", 0.5685, 0.7169, 0.2455], ["O", 0.5371, 0.1916, 0.6692], ["O", 0.2371, 0.6157, 0.2308], ["O", 0.3241, 0.9771, 0.7225], ["B", 0.2324, 0.3801, 0.4214], ["O", 0.0841, 0.5295, 0.3429], ["B", 0.3663, 0.3399, 0.4855], ["O", 0.2859, 0.9395, 0.8886], ["B", 0.7277, 0.8816, 0.7584], ["B", 0.9357, 0.9012, 0.7293], ["O", 0.4298, 0.144, 0.405], ["O", 0.4648, 0.3076, 0.23], ["O", 0.3509, 0.2124, 0.3359], ["O", 0.1736, 0.6772, 0.4073], ["O", 0.2749, 0.7857, 0.5142], ["O", 0.3093, 0.2816, 0.6285], ["O", 0.2508, 0.3731, 0.282], ["B", 0.0784, 0.5599, 0.3921], ["B", 0.8087, 0.0974, 0.3869], ["B", 0.2304, 0.9745, 0.8521], ["Hf", 0.9531, 0.0503, 0.3159], ["Hf", 0.4643, 0.5613, 0.3856], ["O", 0.4166, 0.3569, 0.706], ["Hf", 0.6935, 0.5147, 0.3398], ["O", 0.8574, 0.3642, 0.5942], ["O", 0.7624, 0.6613, 0.293], ["O", 0.486, 0.6758, 0.4408], ["O", 0.6324, 0.812, 0.6369], ["Hf", 0.2836, 0.7952, 0.7647], ["O", 0.2731, 0.4204, 0.6788], ["O", 0.64, 0.5975, 0.4003], ["O", 0.3247, 0.9212, 0.4124], ["B", 0.1603, 0.9482, 0.474], ["O", 0.7405, 0.1027, 0.6075], ["O", 0.3113, 0.5512, 0.5285], ["O", 0.0835, 0.5196, 0.5207], ["O", 0.2043, 0.8542, 0.6276], ["Hf", 0.4264, 0.0143, 0.6564], ["O", 0.721, 0.2051, 0.2755], ["O", 0.3483, 0.3951, 0.4408], ["B", 0.6238, 0.3007, 0.6491], ["O", 0.93, 0.8379, 0.3892], ["Hf", 0.3848, 0.7224, 0.5538], ["O", 0.4911, 0.669, 0.7013], ["O", 0.7375, 0.3206, 0.5176], ["O", 0.9065, 0.0384, 0.6351], ["O", 0.9935, 0.4965, 0.4296], ["Hf", 0.2427, 0.8254, 0.3486], ["B", 0.8974, 0.1929, 0.8427], ["B", 0.7882, 0.7768, 0.2756], ["O", 0.7304, 0.3093, 0.4243], ["O", 0.6991, 0.4058, 0.6777], ["O", 0.0255, 0.5135, 0.2579], ["O", 0.8274, 0.6577, 0.497], ["O", 0.602, 0.3439, 0.7601], ["O", 0.293, 0.7743, 0.8426], ["B", 0.2676, 0.0897, 0.3192], ["O", 0.2055, 0.0007, 0.5215], ["O", 0.2682, 0.2913, 0.5201], ["B", 0.5223, 0.7162, 0.6533], ["O", 0.0577, 0.7731, 0.3434], ["Hf", 0.153, 0.3895, 0.5267], ["O", 0.9836, 0.6422, 0.544], ["O", 0.8481, 0.1046, 0.2791], ["O", 0.9019, 0.8845, 0.2813], ["Hf", 0.1078, 0.6732, 0.4812], ["O", 0.8978, 0.764, 0.5767], ["Hf", 0.2448, 0.157, 0.5771], ["B", 0.5953, 0.2941, 0.8092], ["O", 0.5131, 0.4824, 0.322], ["O", 0.1633, 0.0308, 0.8605], ["Hf", 0.0198, 0.812, 0.6326], ["Hf", 0.1129, 0.1222, 0.8114], ["O", 0.7949, 0.5354, 0.7475], ["O", 0.2919, 0.6266, 0.7546], ["O", 0.6413, 0.3091, 0.5967], ["O", 0.4786, 0.8594, 0.7664], ["O", 0.8585, 0.6231, 0.3812], ["B", 0.1923, 0.3339, 0.3273], ["O", 0.6979, 0.3862, 0.293], ["O", 0.9809, 0.631, 0.6473], ["O", 0.8465, 0.1683, 0.429], ["O", 0.1345, 0.36, 0.4483], ["O", 0.561, 0.9848, 0.6889], ["O", 0.8513, 0.0158, 0.3759], ["B", 0.2388, 0.7676, 0.6395], ["O", 0.0987, 0.6981, 0.7573], ["O", 0.974, 0.1428, 0.8384], ["Hf", 0.4232, 0.4286, 0.259], ["Hf", 0.9236, 0.2214, 0.5987], ["O", 0.937, 0.3017, 0.8703], ["O", 0.4324, 0.9122, 0.5921], ["O", 0.0196, 0.9962, 0.7578], ["O", 0.9157, 0.3902, 0.7382], ["B", 0.0145, 0.0647, 0.6118], ["B", 0.1395, 0.6225, 0.2505], ["B", 0.7683, 0.1374, 0.301], ["B", 0.3349, 0.3535, 0.672], ["O", 0.0947, 0.4008, 0.5972], ["O", 0.0727, 0.4933, 0.6794], ["B", 0.3224, 0.0282, 0.4162], ["O", 0.7023, 0.9734, 0.7407], ["O", 0.3668, 0.7939, 0.317], ["O", 0.3936, 0.6421, 0.8545], ["O", 0.0883, 0.0092, 0.6173], ["B", 0.6979, 0.428, 0.7291], ["Hf", 0.8741, 0.3203, 0.4624], ["Hf", 0.409, 0.3389, 0.7812], ["B", 0.4418, 0.7485, 0.3033], ["B", 0.5784, 0.9745, 0.7457], ["O", 0.8774, 0.3788, 0.3201], ["O", 0.4697, 0.3311, 0.4903], ["O", 0.694, 0.792, 0.253], ["Hf", 0.5788, 0.2626, 0.4617], ["O", 0.7002, 0.8075, 0.4635], ["O", 0.2956, 0.9982, 0.3204], ["B", 0.2887, 0.0307, 0.7605], ["O", 0.4952, 0.0954, 0.4946], ["Hf", 0.2752, 0.5772, 0.6806], ["O", 0.219, 0.0328, 0.434], ["B", 0.9524, 0.7474, 0.369], ["B", 0.8992, 0.6888, 0.5393], ["O", 0.5499, 0.3464, 0.3839], ["O", 0.9483, 0.2674, 0.5227], ["O", 0.2431, 0.2973, 0.809], ["B", 0.761, 0.3226, 0.2949], ["O", 0.5372, 0.8039, 0.5139], ["Hf", 0.4799, 0.6747, 0.7786], ["O", 0.4183, 0.6606, 0.622], ["O", 0.3628, 0.089, 0.5947], ["O", 0.6828, 0.262, 0.8253], ["O", 0.0855, 0.228, 0.3363], ["O", 0.1472, 0.0588, 0.3006], ["O", 0.5977, 0.0843, 0.7722], ["H", 0.5345, 0.2986, 0.2419], ["H", 0.3175, 0.6934, 0.2303], ["H", 0.0717, 0.7283, 0.2746], ["H", 0.1093, 0.9717, 0.2894], ["H", 0.5168, 0.8949, 0.8712], ["H", 0.3437, 0.5518, 0.8586], ["H", 0.8758, 0.3288, 0.8672], ["H", 0.3374, 0.6809, 0.8545]]}, "structure_after_r2scan": {"lattice_angstrom": [[12.271, 0.0, 0.0], [-6.135, 10.627, 0.0], [0.0, 0.0, 26.369]], "sites_fractional": [["Mo", 0.1383, 0.6599, 0.0587], ["Te", 0.8063, 0.3299, 0.9894], ["Te", 0.8066, 0.3287, 0.1261], ["Mo", 0.3062, 0.9972, 0.0587], ["Te", 0.974, 0.6638, 0.9904], ["Te", 0.9733, 0.6617, 0.1272], ["Mo", 0.1407, 0.1635, 0.06], ["Te", 0.8088, 0.8297, 0.9904], ["Te", 0.8064, 0.8286, 0.127], ["Mo", 0.3058, 0.4969, 0.0577], ["Te", 0.9753, 0.1612, 0.9901], ["Te", 0.9726, 0.1629, 0.1273], ["Mo", 0.4758, 0.8334, 0.0569], ["Te", 0.1389, 0.4951, 0.9892], ["Te", 0.1367, 0.4916, 0.1254], ["Mo", 0.4755, 0.3299, 0.0589], ["Te", 0.1396, 0.9976, 0.9912], ["Te", 0.1408, 0.9963, 0.1279], ["Mo", 0.641, 0.6625, 0.0579], ["Te", 0.3072, 0.3287, 0.9909], ["Te", 0.3107, 0.3345, 0.1272], ["Mo", 0.8082, 0.9961, 0.0588], ["Te", 0.4743, 0.6637, 0.9898], ["Te", 0.4733, 0.6673, 0.1237], ["Mo", 0.6403, 0.1626, 0.0576], ["Te", 0.304, 0.8278, 0.9915], ["Te", 0.3077, 0.8295, 0.126], ["Mo", 0.8071, 0.4966, 0.0582], ["Te", 0.4727, 0.1626, 0.9897], ["Te", 0.475, 0.1622, 0.1264], ["Mo", 0.9746, 0.8299, 0.0593], ["Te", 0.6403, 0.4955, 0.9898], ["Te", 0.642, 0.4975, 0.1266], ["Mo", 0.9724, 0.3272, 0.0573], ["Te", 0.6448, 0.9984, 0.9895], ["Te", 0.6409, 0.9971, 0.1265], ["Hf", 0.9627, 0.5698, 0.7204], ["B", 0.5705, 0.7516, 0.4709], ["Hf", 0.7883, 0.7171, 0.4355], ["Hf", 0.0304, 0.5244, 0.5944], ["O", 0.4881, 0.2873, 0.831], ["O", 0.9406, 0.2602, 0.6755], ["B", 0.6834, 0.1688, 0.8065], ["O", 0.7311, 0.0963, 0.3543], ["O", 0.2577, 0.4079, 0.3708], ["O", 0.4655, 0.6691, 0.3345], ["O", 0.6669, 0.8035, 0.7917], ["O", 0.4775, 0.528, 0.7938], ["O", 0.4996, 0.7728, 0.2567], ["O", 0.2167, 0.6649, 0.6106], ["O", 0.8153, 0.8947, 0.7224], ["O", 0.7719, 0.1401, 0.8227], ["B", 0.999, 0.4558, 0.3087], ["Hf", 0.73, 0.993, 0.6637], ["O", 0.474, 0.9588, 0.8867], ["O", 0.2516, 0.957, 0.7997], ["O", 0.957, 0.8312, 0.6945], ["B", 0.9741, 0.3688, 0.6995], ["B", 0.3506, 0.8989, 0.8727], ["O", 0.2865, 0.1444, 0.7582], ["B", 0.7445, 0.3304, 0.5683], ["O", 0.3077, 0.7832, 0.6822], ["O", 0.0713, 0.1701, 0.5759], ["O", 0.1558, 0.7246, 0.2665], ["Hf", 0.3644, 0.9725, 0.5388], ["O", 0.5218, 0.5987, 0.2294], ["O", 0.0817, 0.8172, 0.4709], ["B", 0.4412, 0.2309, 0.3723], ["B", 0.5743, 0.7178, 0.2477], ["O", 0.5419, 0.196, 0.6681], ["O", 0.2478, 0.607, 0.2349], ["O", 0.3256, 0.9825, 0.7207], ["B", 0.2349, 0.3739, 0.4223], ["O", 0.0908, 0.5145, 0.3456], ["B", 0.3716, 0.3365, 0.4853], ["O", 0.2828, 0.9571, 0.8866], ["B", 0.731, 0.8932, 0.7582], ["B", 0.9367, 0.912, 0.7234], ["O", 0.4249, 0.1355, 0.4064], ["O", 0.4692, 0.3035, 0.2343], ["O", 0.3464, 0.2035, 0.3375], ["O", 0.1775, 0.6676, 0.4083], ["O", 0.277, 0.7821, 0.5148], ["O", 0.3071, 0.282, 0.6281], ["O", 0.254, 0.3672, 0.2829], ["B", 0.083, 0.5494, 0.3937], ["B", 0.8098, 0.0843, 0.3888], ["B", 0.2287, 0.9898, 0.8493], ["Hf", 0.9556, 0.0427, 0.3162], ["Hf", 0.4624, 0.5513, 0.3828], ["O", 0.428, 0.3733, 0.7019], ["Hf", 0.6905, 0.5065, 0.3379], ["O", 0.858, 0.3653, 0.5934], ["O", 0.7656, 0.6544, 0.2924], ["O", 0.4805, 0.6614, 0.44], ["O", 0.6359, 0.8206, 0.6398], ["Hf", 0.2858, 0.8053, 0.7655], ["O", 0.2756, 0.427, 0.6767], ["O", 0.6372, 0.5869, 0.3992], ["O", 0.3175, 0.9125, 0.4143], ["B", 0.1572, 0.9425, 0.4752], ["O", 0.739, 0.1049, 0.6095], ["O", 0.316, 0.542, 0.5324], ["O", 0.0972, 0.523, 0.5221], ["O", 0.2049, 0.8544, 0.6253], ["Hf", 0.4318, 0.0177, 0.6561], ["O", 0.7183, 0.1924, 0.2798], ["O", 0.3506, 0.387, 0.4404], ["B", 0.6265, 0.3059, 0.6477], ["O", 0.9298, 0.8269, 0.389], ["Hf", 0.3846, 0.7151, 0.5536], ["O", 0.4905, 0.6763, 0.703], ["O", 0.7382, 0.3166, 0.5164], ["O", 0.9091, 0.0424, 0.6314], ["O", 0.9951, 0.488, 0.4307], ["Hf", 0.2432, 0.8184, 0.3491], ["B", 0.8954, 0.2004, 0.8392], ["B", 0.7926, 0.772, 0.2768], ["O", 0.7277, 0.2951, 0.4226], ["O", 0.7007, 0.4123, 0.6757], ["O", 0.0345, 0.5006, 0.2605], ["O", 0.8219, 0.6456, 0.4962], ["O", 0.6043, 0.356, 0.7585], ["O", 0.2957, 0.7918, 0.8435], ["B", 0.266, 0.0834, 0.3187], ["O", 0.206, 0.9972, 0.5222], ["O", 0.2744, 0.2884, 0.5201], ["B", 0.5251, 0.7243, 0.6553], ["O", 0.0566, 0.757, 0.3455], ["Hf", 0.1558, 0.382, 0.5289], ["O", 0.9787, 0.6288, 0.5419], ["O", 0.8461, 0.0925, 0.2814], ["O", 0.9086, 0.8772, 0.2822], ["Hf", 0.1111, 0.6684, 0.4813], ["O", 0.9038, 0.7614, 0.5733], ["Hf", 0.2497, 0.1565, 0.5771], ["B", 0.5917, 0.3034, 0.8076], ["O", 0.511, 0.4744, 0.3193], ["O", 0.1619, 0.0474, 0.855], ["Hf", 0.0205, 0.8119, 0.6307], ["Hf", 0.1106, 0.1333, 0.8043], ["O", 0.7999, 0.5435, 0.7448], ["O", 0.2939, 0.6352, 0.756], ["O", 0.6434, 0.3136, 0.5951], ["O", 0.4802, 0.8676, 0.7676], ["O", 0.8545, 0.6112, 0.3816], ["B", 0.1933, 0.3264, 0.3274], ["O", 0.7109, 0.3824, 0.296], ["O", 0.9845, 0.6333, 0.6466], ["O", 0.8473, 0.1561, 0.4311], ["O", 0.139, 0.3565, 0.4501], ["O", 0.5641, 0.9901, 0.6899], ["O", 0.8574, 0.007, 0.3774], ["B", 0.2426, 0.7707, 0.6388], ["O", 0.1019, 0.7037, 0.7548], ["O", 0.9673, 0.1463, 0.8299], ["Hf", 0.4227, 0.426, 0.2541], ["Hf", 0.9214, 0.2202, 0.5984], ["O", 0.9464, 0.3116, 0.8653], ["O", 0.4339, 0.9111, 0.5928], ["O", 0.0273, 0.0076, 0.7492], ["O", 0.9149, 0.3901, 0.7383], ["B", 0.0177, 0.0682, 0.6087], ["B", 0.1475, 0.6105, 0.2532], ["B", 0.7651, 0.123, 0.304], ["B", 0.3389, 0.3617, 0.6696], ["O", 0.0921, 0.397, 0.5977], ["O", 0.0729, 0.4921, 0.6797], ["B", 0.3161, 0.0203, 0.4168], ["O", 0.7038, 0.986, 0.7441], ["O", 0.3752, 0.7961, 0.3201], ["O", 0.4087, 0.6748, 0.8564], ["O", 0.089, 0.0102, 0.615], ["B", 0.7004, 0.4365, 0.7271], ["Hf", 0.8723, 0.3107, 0.4611], ["Hf", 0.4078, 0.348, 0.777], ["B", 0.447, 0.7486, 0.3043], ["B", 0.5792, 0.9835, 0.7474], ["O", 0.8849, 0.3629, 0.3217], ["O", 0.4761, 0.3296, 0.4905], ["O", 0.6987, 0.7919, 0.2581], ["Hf", 0.5785, 0.2549, 0.4608], ["O", 0.6955, 0.7958, 0.4614], ["O", 0.2904, 0.9894, 0.3219], ["B", 0.2897, 0.0389, 0.7577], ["O", 0.4949, 0.0897, 0.4952], ["Hf", 0.2795, 0.5848, 0.6823], ["O", 0.2129, 0.0257, 0.4344], ["B", 0.9507, 0.7346, 0.3695], ["B", 0.8981, 0.6797, 0.5372], ["O", 0.5475, 0.3372, 0.3837], ["O", 0.9491, 0.2682, 0.5228], ["O", 0.237, 0.3078, 0.7969], ["B", 0.767, 0.3119, 0.2978], ["O", 0.534, 0.7936, 0.5123], ["Hf", 0.4819, 0.6831, 0.7809], ["O", 0.4232, 0.6665, 0.6229], ["O", 0.3666, 0.0896, 0.5943], ["O", 0.6784, 0.2718, 0.8245], ["O", 0.0856, 0.2213, 0.3365], ["O", 0.151, 0.0577, 0.2963], ["O", 0.5934, 0.0927, 0.7724], ["H", 0.5431, 0.2952, 0.2363], ["H", 0.3241, 0.6875, 0.2298], ["H", 0.0736, 0.7134, 0.2745], ["H", 0.1136, 0.9738, 0.2816], ["H", 0.5199, 0.9194, 0.8743], ["H", 0.3681, 0.5944, 0.8734], ["H", 0.887, 0.3408, 0.8686], ["H", 0.3508, 0.7133, 0.8563]]}, "definitions": "The barrier for holes is the channel's valence edge less the insulator's, and that for electrons is the insulator's conduction edge less the channel's. By our own rule, the glass's valence edge passes over one filled level for every 20 anions, which in oxides usually puts it 0.2 to 0.7 eV under the highest, and with nitrogen can put it further. Its conduction edge passes over up to as many empty levels that are spread over fewer than ten atoms.", "run_times": ["r²SCAN and HSE06 on the channel in our DFT code, 2 runs (3 to 12 atoms): 17 to 235 s each on 16 vCPUs (AMD EPYC, Intel Xeon).", "melt, quench and vibrations of the glass with PET-MAD, 6 runs (116 atoms): 936 to 1,379 s each on 4 vCPUs (Intel Xeon).", "r²SCAN relaxation of the glass in our DFT code, 6 runs (116 atoms): 225 to 926 s each on 16 vCPUs (AMD EPYC).", "levels of the glass in our DFT code, once with HSE06 and twice with dielectric-dependent PBE0, 6 runs (116 atoms): 407 to 708 s each on 16 vCPUs (AMD EPYC, Intel Xeon).", "melt and quench of the film with PET-MAD, 16 runs (174 atoms): 967 to 1,529 s each on 4 vCPUs (Intel Xeon).", "relaxation of the sheet on the film with PET-MAD and D3, 16 runs (210 atoms): 500 to 803 s each on 4 vCPUs (AMD EPYC).", "r²SCAN+rVV10 relaxation of the stack in our DFT code, 16 runs (210 atoms): 131 to 244 s each on 16 vCPUs (AMD EPYC)."]}